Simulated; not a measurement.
{"formula": "Y8Ru", "space_group": "P-62m", "property": "altermagnetism and spin splitting", "method": {"name": "r²SCAN", "program": "dft", "known_error": "Its classing of a given order agreed with a second analysis for all 137 antiferromagnets in our tests, so it is as sure as the calculated order and structure."}, "caution": "The crystal's structure or ground state is in some doubt; see the notes after the results.", "values": {"is_altermagnet": false, "largest_spin_moment_within_a_sphere_μB": 0.24}, "structure": {"cell": {"a": 9.157, "c": 3.735}, "sites": [["Y", "2c", "1/3", "2/3", 0], ["Y", "3f", 0.2363, 0, 0], ["Y", "3g", 0.6168, 0, 0.5], ["Ru", "1b", 0, 0, 0.5]], "relaxed_in": "r²SCAN", "starting_structure": "a calculated one from the Open Quantum Materials Database"}, "ground_state": {"method": "r²SCAN", "program": "dft", "energy_above_hull_meV_per_atom": 72, "magnetic_order": "antiferromagnetic"}, "notes_on_the_results": {"notes": ["In the calculated order, spins are parallel out to 3.74 Å, and opposed in 2/3 of the Y1–Y1 pairs at 5.29 Å and in 2/3 of the Ru–Y1 pairs at 5.61 Å. An element's sites are numbered as they come in the structure. The real crystal's pattern can be another.", "It isn't an altermagnet, since a translation takes one spin's atoms to the other's, which makes the two spins' bands the same at every k-point. None of the orders that were searched is one.", "The remaining notes are on the crystal's structure and ground state.", "DFT often gives a metal weak moments that the real one lacks, so this one's may not be real.", "In its magnetic order, a distortion strains the crystal by up to 0.4% and shifts atoms by up to 0.07 Å, which is averaged out in the structure that is given."]}}